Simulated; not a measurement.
{"formula": "CeNi2Sn2", "space_group": "P4/nmm", "property": "magnetic moments under pressure", "method": {"name": "r²SCAN, from cells of slightly less and more volume with the shape and atoms relaxed, at 0 K", "program": "dft", "known_error": "In our tests of r²SCAN on three strongly magnetic metals, the net moment's fall with pressure was within 12% of the measured one in two of them, but three times too small in YFe₂, and in 29 crystals whose d ln m/d ln V was 1 or more, another meta-GGA found no magnetic order in half, and typically differed by a factor of two in the rest."}, "notes": ["The values leave out spin–orbit coupling.", "The remaining notes are on the crystal's structure and ground state.", "r²SCAN leaves the 4f electron of trivalent Ce at the Fermi level, which can make an insulator a metal. A partly filled 4f shell has several states in r²SCAN, and a calculation can end in one that is up to 0.1 eV per atom above the lowest.", "r²SCAN can give a metal moments that are too large, or that the real one lacks, and can choose the wrong order."], "caution": "Some of these results are doubtful; see the notes after them.", "values": {"log_moment_slope_with_log_volume": 0.72, "hydrostatic_bulk_modulus_GPa": 99.5}, "structure": {"origin_choice": 2, "cell": {"a": 4.446, "c": 10.051}, "sites": [["Ce", "2c", 0.25, 0.25, 0.239], ["Ni", "2a", 0.75, 0.25, 0], ["Ni", "2c", 0.25, 0.25, 0.6267], ["Sn", "2b", 0.75, 0.25, 0.5], ["Sn", "2c", 0.25, 0.25, 0.8756]], "relaxed_in": "r²SCAN", "starting_structure": "a calculated one from the Materials Project"}, "ground_state": {"method": "r²SCAN", "program": "dft", "energy_above_hull_meV_per_atom": 0, "magnetic_order": "antiferromagnetic"}, "notes_on_the_results": {"notes": ["With 2% less and more volume (steps of 0.02 in ln V), and the shape and atoms relaxed, in the same magnetic order, the pressure changes by +2.08 and −1.90 GPa, which is a bulk modulus of 99.5 GPa. Each 1% of volume changes a by 0.34% and c by 0.32%.", "The integral of the spin density's size, which is 0.22 μB per atom, changes by −1.52% when squeezed and by +1.36% when stretched, so d ln m/d ln V is 0.72.", "Its elastic constants didn't settle whether the structure is mechanically stable, and these results are for it with its symmetry kept."]}, "run_times": {"this_property": ["r²SCAN relaxation in a fixed cell, 6 runs (20 atoms, 216 k-points, spin-polarised): from 2.7 min (3 steps) to 4.1 min (4 steps) on 16 vCPUs (AMD EPYC), summing to 20 min."]}}